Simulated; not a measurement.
{"formula": "Sr2ZrO4", "space_group": "Pbam", "property": "point defect", "of": {"defect": "Al on Zr's site"}, "method": {"name": "r²SCAN supercell at one k-point, searched from several starting structures in PBEsol, relaxed in VASP, given its energies by single points in our DFT code, corrected for its size, and set against HSE06's band edges", "program": "VASP 6.6.1 for the supercells' structures, with our DFT code for their energies, our DFT code for the band edges and the permittivity, and pydefect 0.10.1 for the correction", "known_error": "Twenty-four acceptors' levels were 0.26 eV from measured ones on average, and mostly too deep; formation energies were 0.5 eV off for Schottky and Frenkel pairs, nearly all in halides, and a like calculation of neutral oxygen vacancies was 0.8 eV off. All those tests but the oxygen vacancies' had VASP's energies for the supercells, and not our DFT code's. The cells weren't relaxed again in our DFT code, which would usually change the energies only slightly."}, "notes": ["Charges from +1 to −1 were calculated, in a supercell of 84 atoms whose images lie 11.8 Å apart. There, at one mean-value k-point, away from Γ, VASP relaxed twelve defect structures with PBEsol, and then, with r²SCAN, the best at each charge that the defect held. A relaxation stops, often at its first step in the second functional, once it is predicted to gain under 4 meV more in the first or 8 meV in the second, and that gain is counted. One that runs out of steps may have up to 50 meV left. The size correction (after Kumagai and Oba) uses a static permittivity of 12 to 50 by axis.", "This Al has no valence electron left to give once the defect's charge is −1, so at +1 the further holes are on the host's atoms. Only the nearest neighbours are listed, so longer bonds may be left out. HSE06 often makes so wide a gap too narrow, by a few tenths of an eV or, in the widest, by over 2 eV, so levels may lie further from one edge or both than is given, and one just inside the true gap may be missed. The edges' error also passes into the formation energies of charged states, and of those with a shallow or localised carrier.", "The remaining notes are on the crystal's structure and ground state.", "The gap in r²SCAN is typically 20 to 30% too narrow, by our tests."], "caution": "The crystal's structure or ground state is in some doubt; see the notes after the results.", "values": {"host_band_gap_eV": 5.11, "stable_charges": [1, -1], "transition_levels": [{"charges": "+1/-1", "above_valence_band_eV": 1.05, "below_conduction_band_eV": 4.06}], "formation_energy_with_fermi_level_at_valence_band_top_eV": {"+1": null, "0": 2.24, "-1": 3.18}, "formation_energy_with_fermi_level_in_mid_gap_eV": 0.62, "growth_for_these_energies": {"favours_the_defect": "most", "chemical_potentials_from_elements_at_0_K_eV": {"Al": -7.09, "Zr": -9.81}, "in_equilibrium_with": ["the phases into which the crystal would decompose, in its place", "O₂ gas at 1000 K and 1 bar", "solid SrO from the Materials Project", "solid SrZrO₃ from the Materials Project", "solid Sr₁₀Al₆O₁₉ from the Materials Project"]}}, "structure": {"cell": {"a": 6.052, "b": 10.252, "c": 3.381}, "sites": [["Sr", "4g", 0.0669, 0.3204, 0], ["Zr", "2b", 0, 0, 0.5], ["O", "4g", 0.2146, 0.0458, 0], ["O", "4h", 0.1322, 0.8139, 0.5]], "relaxed_in": "r²SCAN", "starting_structure": "a calculated one from the Open Quantum Materials Database"}, "ground_state": {"method": "r²SCAN", "program": "our DFT code", "energy_above_hull_meV_per_atom": 30, "magnetic_order": "none"}, "notes_on_the_results": {"notes": ["Aligned by the mean electrostatic potential, HSE06's valence-band top lies 0.75 eV below r²SCAN's, and its conduction-band bottom 0.30 eV above r²SCAN's, whose gap is 4.06 eV with the supercell's settings. Unless it is said below, a deep level stays put while those edges move, so its depth changes by that edge's shift.", "The formation energies and levels are from single points in our DFT code with r²SCAN, at the same k-point, on the structures that VASP relaxed: the perfect cell's and the defect's at charges of +1, 0 and −1. The elements' energies are our DFT code's too, as the chemical potentials are. The structures, the spins, the orbitals that decide which states count and the relaxation that follows a capture are VASP's. So are r²SCAN's own gap and band edges above.", "The level (+1/−1) takes more than one electron at once (negative U), and there the charge 0 lies 0.12 eV higher.", "At a charge of −1, it has 4 O at 1.79 to 1.85 Å, where Zr had 6 O at 2.07 to 2.18 Å (of which 2 O are now 3.17 Å away), and lies 0.6 Å off the site. At a charge of +1, it has 5 O at 1.77 to 1.96 Å, where Zr had 6 O at 2.07 to 2.18 Å (of which 1 O is now 3.34 Å away), and lies 0.6 Å off the site, and one O atom has moved 1.0 Å towards the defect's site, and two O have formed a bond of 1.55 Å.", "These energies put the crystal 30 meV per atom above its competing phases of other formulas, which is within the functional's error, so it is taken as level with them, which narrows the chemical potentials' range or fixes them.", "The following capture's numbers are only for information, and aren't settled, since its level may in truth be shallow. At a charge of 0 the defect can capture an electron from the conduction-band bottom, which frees 4.17 eV. The atoms then move, by 5.7 amu^½ Å in mass-weighted distance, and give 1.87 eV to phonons, so the emission peaks at 2.30 eV. Of that relaxation, 0.40 eV is the correction for the cell's size, mostly for the ions' polarisation beyond it. The motion and its forces are only those within the cell. By the forces that set off that motion, the phonons' mean energy is 48 meV, and so the Huang–Rhys factor is 39. That makes the band 0.70 eV wide at half its height in the cold, and 0.83 eV at 300 K. The two states' parabolas cross 0.71 eV up, which is the classical barrier to capture without light. Any error in HSE06's gap passes into these energies. This capture is at the level (0/−1), 0.94 eV above the valence-band top and 4.17 eV below the conduction-band bottom. That isn't among the levels above, since the state at a charge of 0 misses being stable by 0.12 eV where it comes nearest. In that state, with one unpaired electron and 90% of the atoms' spin on two O, it has 5 O at 1.82 to 2.00 Å, where Zr had 6 O at 2.07 to 2.18 Å (of which 1 O is now 3.19 Å away), and lies 0.4 Å off the site.", "O₂ is taken as no richer than at 1000 K and 1 bar, and all else is at 0 K. With the Fermi level less than 1.93 eV below the conduction-band bottom its energy is below zero, so it would form until it had pushed the Fermi level back.", "With two or more holes, this defect may have a lower structure than the search found, since two O atoms can then bond, and not every pair was tried. So the values that this is likeliest to change aren't given, and the others are for the structures that were found.", "The remaining notes are on the crystal's structure and ground state.", "Another structure of this formula, one built by analogy in space group P4_2/ncm, lies 15 meV per atom below the crystal."]}, "run_times": {"this_property": ["Our DFT code, r²SCAN single point (14 atoms, 48 k-points): 11 s on 4 vCPUs (AMD EPYC).", "Our DFT code, HSE06 single point with band energies (14 atoms, 30 k-points, bands at 3 k-points): 43 s on 16 vCPUs (AMD EPYC).", "Our DFT code, r²SCAN single point with band energies (14 atoms, 135 k-points, bands at 4 k-points): 17 s on 4 vCPUs (AMD EPYC).", "Our DFT code, r²SCAN DFPT Γ-point phonons, permittivity and Born charges with their ground state (14 atoms, 48 k-points, further k-points of its own for the field's response): 21 s on 16 vCPUs (AMD EPYC).", "pydefect, finite-size charge corrections, 12 runs: 2 to 4 s each on 4 vCPUs (AMD EPYC), summing to 30 s.", "Our DFT code, r²SCAN single point, 4 runs (84 atoms, 1 k-point): from 23 s to 51 s (spin-polarised) on 4 vCPUs (Intel Xeon), summing to 2.1 min.", "Its runs, timed or not, include those on the perfect crystal, and any on an element, but not those behind its hull of competing phases."]}}